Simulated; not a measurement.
{"material": "amorphous La₀.₉Hf₀.₁O₁.₅₅ on SiGe", "family": "amorphous insulators on silicon, germanium and other cubic channels", "design": {"channel": "SiGe", "host": "La", "guest": "Hf", "share": 0.1, "nitrogen": 0}, "what": "one periodic stack of amorphous La₀.₉Hf₀.₁O₁.₅₅ and SiGe(001), with two interfaces", "formula": "Hf4La36Ge44O78Si44", "method": "A stack is periodic, with two abrupt interfaces on SiGe(001), and has no native oxide, interlayer, hydrogen or fixed charge. The insulator has just enough extra anions to take the electrons of the faces' cut bonds. The channel is an unstrained, ordered cell of eight atoms, and not a random alloy. The insulator was melted and quenched between the faces by the learned potential PET-MAD, with every mass set to 25 u, under restraints that keep the channel whole, its back bonds free of anions, the anions apart and the film unpolarised. Then r²SCAN relaxed it for up to about eight steps at one k-point, with the channel's inner planes held, and lined up the two sides by the potentials at their atoms. The insulator's edges are medians over 6 cells of the glass alone, which PET-MAD quenched and r²SCAN relaxed. They are from PBE0 with 1/ε∞ of exact exchange, in one snapshot of PET-MAD's zero-point and 300 K vibrations. The channel's edges are HSE06's at r²SCAN's lattice, with the valence edge raised as spin–orbit coupling raises r²SCAN's. The code is our DFT code, but for the channel's lattice and spin–orbit shift and the glass's ε∞, which are VASP's.", "check_against_measurements": {"summary": "This method failed its check, against internal photoemission from one group on 12 channels and photoemission from seven groups on silicon. Between channels, a change in the insulator's conduction edge over the channel's valence edge was 0.68 eV off (root mean square), where 0.5 was allowed and predicting no change gives 0.70. A change of insulator was 0.69 eV off for electrons, against 0.64, and 0.87 for holes, against 0.92. Without silica, both were about twice as far off as predicting no change. Against internal photoemission, the conduction edges of insulators other than silica lay 0.5 eV too low on silicon, on average, and 0.5 eV too high on germanium. Barriers for holes were 0.7 eV too high on average, and Al₂O₃'s and HfO₂'s on silicon 0.9 to 2.3 eV too high. Nine of the alloy channels weren't compared, SiGe among them. The channel's gap, which the barrier for electrons subtracts, is unchecked, as are the density, the permittivity and the bonds.", "properties": {}}, "caveats": ["The potential feels no long-range field, and it sets where the ions near the interface end up, and so the interface's dipole. Melting eight pairs again in r²SCAN moved their mean barriers by up to 0.7 eV, and the standard errors leave that out.", "A stack has a gap if r²SCAN gives it over 0.3 eV at its one k-point. The others are averaged in, and the mean is unsound if they are the majority.", "By our own rule, a cell is partly crystallised if its cations' strongest Bragg peak is over half a perfect crystal's. Glassy ones have 0.15 to 0.4 of it, and some lie between.", "The hybrid's gaps of these glasses can miss those of real films by about 2 eV either way. Silica's is 9.9 eV against a measured 8.9 (Afanas'ev and Stesmans, 2000)."], "this_stack": {"electron_barrier_ev": 1.897, "hole_barrier_ev": 2.381, "r2scan_gap_at_one_k_point_ev": 0.056}, "mean_of_all_stacks": {"electron_barrier_ev": 2.165, "hole_barrier_ev": 2.112, "percent_with_a_gap": 80.0}, "partly_crystallised": false, "strongest_bragg_peak_of_the_cations": 0.417, "mean_atom_of_the_channel_faces": {"bonds_to_insulator_anions": 2.062, "bonds_to_insulator_cations": 0.0, "bonds_along_the_face": 0.0, "share_with_under_four_bonds": 0.062}, "largest_force_left_ev_angstrom": 0.477, "quench_ps": 13.8, "structure_from_learned_potential": {"lattice_angstrom": [[11.106, 0.0, 0.0], [0.0, 11.106, 0.0], [0.0, 0.0, 31.478]], "sites_fractional": [["Si", 0.9836, 0.9722, 0.4402], ["Ge", 0.2829, 0.2706, 0.4411], ["Si", 0.0473, 0.5195, 0.4406], ["Ge", 0.2517, 0.7566, 0.4432], ["Si", 0.531, 0.0169, 0.4401], ["Ge", 0.7375, 0.2292, 0.4364], ["Si", 0.4933, 0.4769, 0.4402], ["Ge", 0.7632, 0.7644, 0.4397], ["Si", 0.1367, 0.3773, 0.3953], ["Ge", 0.3881, 0.1224, 0.3973], ["Si", 0.1239, 0.8705, 0.3958], ["Ge", 0.3852, 0.629, 0.3993], ["Si", 0.6206, 0.3697, 0.3941], ["Ge", 0.8851, 0.1176, 0.3955], ["Si", 0.6268, 0.8779, 0.3947], ["Ge", 0.8864, 0.6175, 0.3994], ["Si", 0.0068, 0.2513, 0.3538], ["Ge", 0.2476, 0.0027, 0.3542], ["Si", 0.0014, 0.7472, 0.3528], ["Ge", 0.2559, 0.5072, 0.3525], ["Si", 0.5019, 0.2478, 0.351], ["Ge", 0.7507, 0.0021, 0.3512], ["Si", 0.5051, 0.7499, 0.3531], ["Ge", 0.7492, 0.5008, 0.354], ["Si", 0.1223, 0.125, 0.3087], ["Ge", 0.3778, 0.375, 0.3087], ["Si", 0.1223, 0.625, 0.3087], ["Ge", 0.3778, 0.875, 0.3087], ["Si", 0.6223, 0.125, 0.3087], ["Ge", 0.8778, 0.375, 0.3087], ["Si", 0.6223, 0.625, 0.3087], ["Ge", 0.8778, 0.875, 0.3087], ["Si", 0.0027, 0.0, 0.2646], ["Ge", 0.2472, 0.25, 0.2646], ["Si", 0.0027, 0.5, 0.2646], ["Ge", 0.2472, 0.75, 0.2646], ["Si", 0.5027, 0.0, 0.2646], ["Ge", 0.7472, 0.25, 0.2646], ["Si", 0.5027, 0.5, 0.2646], ["Ge", 0.7472, 0.75, 0.2646], ["Si", 0.1223, 0.375, 0.2205], ["Ge", 0.3778, 0.125, 0.2205], ["Si", 0.1223, 0.875, 0.2205], ["Ge", 0.3778, 0.625, 0.2205], ["Si", 0.6223, 0.375, 0.2205], ["Ge", 0.8778, 0.125, 0.2205], ["Si", 0.6223, 0.875, 0.2205], ["Ge", 0.8778, 0.625, 0.2205], ["Si", 0.0027, 0.25, 0.1764], ["Ge", 0.2472, 0.0, 0.1764], ["Si", 0.0027, 0.75, 0.1764], ["Ge", 0.2472, 0.5, 0.1764], ["Si", 0.5027, 0.25, 0.1764], ["Ge", 0.7472, 0.0, 0.1764], ["Si", 0.5027, 0.75, 0.1764], ["Ge", 0.7472, 0.5, 0.1764], ["Si", 0.1223, 0.125, 0.1323], ["Ge", 0.3778, 0.375, 0.1323], ["Si", 0.1223, 0.625, 0.1323], ["Ge", 0.3778, 0.875, 0.1323], ["Si", 0.6223, 0.125, 0.1323], ["Ge", 0.8778, 0.375, 0.1323], ["Si", 0.6223, 0.625, 0.1323], ["Ge", 0.8778, 0.875, 0.1323], ["Si", 0.0024, 0.9967, 0.0877], ["Ge", 0.2504, 0.2482, 0.0862], ["Si", 0.0014, 0.5014, 0.0875], ["Ge", 0.2419, 0.7503, 0.0855], ["Si", 0.5034, 0.0048, 0.0868], ["Ge", 0.7423, 0.2523, 0.0864], ["Si", 0.507, 0.4969, 0.0887], ["Ge", 0.7542, 0.7452, 0.0886], ["Si", 0.1208, 0.3734, 0.0426], ["Ge", 0.3883, 0.1325, 0.0383], ["Si", 0.1018, 0.8642, 0.0393], ["Ge", 0.3902, 0.6325, 0.0455], ["Si", 0.6023, 0.3617, 0.0415], ["Ge", 0.8777, 0.121, 0.0441], ["Si", 0.6304, 0.8789, 0.0461], ["Ge", 0.895, 0.6393, 0.0419], ["Si", 0.0194, 0.2217, 0.0012], ["Ge", 0.2353, 0.0011, 0.0031], ["Si", 0.9818, 0.8215, 0.9752], ["Ge", 0.2719, 0.4935, 0.003], ["Si", 0.4408, 0.2691, 0.9753], ["Ge", 0.7629, 0.9838, 0.9961], ["Si", 0.5404, 0.7372, 0.0024], ["Ge", 0.7359, 0.5095, 0.0109], ["O", 0.2266, 0.5618, 0.9542], ["La", 0.4919, 0.0102, 0.9419], ["O", 0.2482, 0.1836, 0.8427], ["O", 0.1843, 0.5309, 0.5889], ["O", 0.3893, 0.3853, 0.4591], ["O", 0.1562, 0.8871, 0.7003], ["O", 0.9222, 0.901, 0.7488], ["O", 0.9655, 0.2555, 0.9548], ["O", 0.0669, 0.9816, 0.8551], ["O", 0.2943, 0.8249, 0.5635], ["O", 0.0289, 0.0343, 0.4826], ["O", 0.3302, 0.7336, 0.877], ["La", 0.9539, 0.8283, 0.6776], ["La", 0.1477, 0.1179, 0.9118], ["La", 0.7796, 0.6552, 0.9183], ["O", 0.2751, 0.9612, 0.9489], ["O", 0.7551, 0.7304, 0.6977], ["O", 0.4187, 0.469, 0.8679], ["Hf", 0.3161, 0.4534, 0.6283], ["La", 0.1767, 0.109, 0.6842], ["O", 0.4959, 0.0446, 0.8725], ["La", 0.8664, 0.8364, 0.5396], ["O", 0.3827, 0.3486, 0.5725], ["La", 0.7944, 0.5126, 0.713], ["O", 0.5599, 0.2498, 0.9451], ["O", 0.9122, 0.3714, 0.5655], ["La", 0.6085, 0.5167, 0.823], ["La", 0.6512, 0.1191, 0.8187], ["Hf", 0.47, 0.4822, 0.5416], ["O", 0.6613, 0.0523, 0.7479], ["La", 0.4792, 0.8167, 0.5333], ["O", 0.5723, 0.5131, 0.4809], ["La", 0.7431, 0.816, 0.7683], ["O", 0.722, 0.1777, 0.6256], ["O", 0.366, 0.1331, 0.7236], ["O", 0.9299, 0.6392, 0.546], ["O", 0.8335, 0.8428, 0.9758], ["O", 0.8491, 0.4868, 0.8792], ["O", 0.1092, 0.5773, 0.8745], ["La", 0.6296, 0.7172, 0.6384], ["O", 0.5782, 0.5106, 0.7434], ["O", 0.4496, 0.7844, 0.6702], ["O", 0.7961, 0.4679, 0.9595], ["O", 0.7185, 0.0368, 0.944], ["Hf", 0.6719, 0.017, 0.5981], ["O", 0.0092, 0.4498, 0.4827], ["O", 0.6629, 0.9567, 0.6583], ["O", 0.8442, 0.1561, 0.8543], ["O", 0.3433, 0.2009, 0.942], ["O", 0.8827, 0.8717, 0.456], ["La", 0.7992, 0.4883, 0.5133], ["La", 0.2645, 0.5423, 0.8225], ["O", 0.4629, 0.3922, 0.6615], ["La", 0.9725, 0.5379, 0.614], ["O", 0.3301, 0.9457, 0.7927], ["O", 0.3748, 0.6215, 0.5188], ["La", 0.7875, 0.1337, 0.6982], ["La", 0.8626, 0.9572, 0.8824], ["O", 0.5139, 0.0286, 0.5697], ["O", 0.0421, 0.7668, 0.6136], ["O", 0.3075, 0.4549, 0.7535], ["La", 0.9549, 0.5802, 0.8215], ["La", 0.0266, 0.2383, 0.5073], ["O", 0.1341, 0.6318, 0.4547], ["La", 0.1196, 0.4519, 0.7117], ["La", 0.4301, 0.2661, 0.8744], ["O", 0.6034, 0.6595, 0.8778], ["La", 0.041, 0.466, 0.9303], ["La", 0.0309, 0.2312, 0.8199], ["O", 0.0823, 0.3117, 0.8831], ["La", 0.4835, 0.325, 0.7292], ["La", 0.177, 0.6648, 0.5359], ["O", 0.7503, 0.541, 0.6389], ["O", 0.2146, 0.3266, 0.6563], ["La", 0.2516, 0.8033, 0.6369], ["O", 0.9994, 0.6955, 0.9492], ["O", 0.4374, 0.6406, 0.803], ["O", 0.9672, 0.0594, 0.6664], ["O", 0.9472, 0.3564, 0.666], ["O", 0.2321, 0.2203, 0.4903], ["O", 0.6315, 0.1152, 0.4551], ["La", 0.1309, 0.7811, 0.893], ["O", 0.6358, 0.316, 0.8565], ["O", 0.1414, 0.1222, 0.7636], ["La", 0.4217, 0.6381, 0.7291], ["O", 0.9077, 0.7575, 0.8663], ["O", 0.3964, 0.4099, 0.9755], ["O", 0.1293, 0.1267, 0.9895], ["O", 0.4648, 0.2184, 0.7984], ["O", 0.7199, 0.7332, 0.4924], ["O", 0.776, 0.6082, 0.7853], ["La", 0.429, 0.606, 0.9229], ["La", 0.3163, 0.1338, 0.5698], ["O", 0.9853, 0.605, 0.6906], ["O", 0.5338, 0.8203, 0.7571], ["O", 0.4755, 0.5689, 0.5975], ["O", 0.0228, 0.9259, 0.9405], ["O", 0.6965, 0.9195, 0.8339], ["O", 0.2722, 0.582, 0.6716], ["O", 0.6394, 0.4298, 0.554], ["O", 0.2909, 0.0247, 0.6332], ["O", 0.6778, 0.8307, 0.578], ["O", 0.1138, 0.1707, 0.5694], ["Hf", 0.3123, 0.1184, 0.7871], ["O", 0.6291, 0.6274, 0.9838], ["La", 0.4957, 0.9631, 0.7073], ["La", 0.4764, 0.8303, 0.8332], ["La", 0.7649, 0.2933, 0.9141], ["O", 0.8331, 0.0247, 0.5694], ["O", 0.6886, 0.3134, 0.7031], ["O", 0.8117, 0.2896, 0.4801], ["La", 0.9436, 0.2048, 0.6103], ["La", 0.1121, 0.8896, 0.7775], ["O", 0.4669, 0.9446, 0.4774], ["La", 0.6375, 0.371, 0.624], ["O", 0.1331, 0.6902, 0.794], ["O", 0.0156, 0.4061, 0.7791], ["O", 0.4952, 0.7987, 0.9581]]}, "structure_after_r2scan": {"lattice_angstrom": [[11.106, 0.0, 0.0], [0.0, 11.106, 0.0], [0.0, 0.0, 31.478]], "sites_fractional": [["Si", 0.9809, 0.978, 0.4411], ["Ge", 0.2814, 0.2699, 0.445], ["Si", 0.042, 0.5217, 0.4405], ["Ge", 0.2485, 0.7594, 0.4463], ["Si", 0.5314, 0.0135, 0.4421], ["Ge", 0.7338, 0.2275, 0.438], ["Si", 0.4877, 0.4807, 0.4408], ["Ge", 0.7695, 0.7661, 0.4391], ["Si", 0.1344, 0.3745, 0.3973], ["Ge", 0.3856, 0.1216, 0.3994], ["Si", 0.1222, 0.8732, 0.3964], ["Ge", 0.3788, 0.6319, 0.3995], ["Si", 0.6193, 0.371, 0.3953], ["Ge", 0.8802, 0.1187, 0.3948], ["Si", 0.627, 0.8763, 0.3953], ["Ge", 0.8857, 0.6192, 0.398], ["Si", 0.0057, 0.2509, 0.3541], ["Ge", 0.247, 0.0023, 0.3546], ["Si", 0.0029, 0.7499, 0.3529], ["Ge", 0.2541, 0.5044, 0.3535], ["Si", 0.5005, 0.2474, 0.3525], ["Ge", 0.7484, 0.9999, 0.3513], ["Si", 0.5038, 0.7488, 0.3536], ["Ge", 0.7481, 0.4996, 0.354], ["Si", 0.1223, 0.125, 0.3087], ["Ge", 0.3778, 0.375, 0.3087], ["Si", 0.1223, 0.625, 0.3087], ["Ge", 0.3778, 0.875, 0.3087], ["Si", 0.6223, 0.125, 0.3087], ["Ge", 0.8778, 0.375, 0.3087], ["Si", 0.6223, 0.625, 0.3087], ["Ge", 0.8778, 0.875, 0.3087], ["Si", 0.0027, 0.0, 0.2646], ["Ge", 0.2472, 0.25, 0.2646], ["Si", 0.0027, 0.5, 0.2646], ["Ge", 0.2472, 0.75, 0.2646], ["Si", 0.5027, 0.0, 0.2646], ["Ge", 0.7472, 0.25, 0.2646], ["Si", 0.5027, 0.5, 0.2646], ["Ge", 0.7472, 0.75, 0.2646], ["Si", 0.1223, 0.375, 0.2205], ["Ge", 0.3778, 0.125, 0.2205], ["Si", 0.1223, 0.875, 0.2205], ["Ge", 0.3778, 0.625, 0.2205], ["Si", 0.6223, 0.375, 0.2205], ["Ge", 0.8778, 0.125, 0.2205], ["Si", 0.6223, 0.875, 0.2205], ["Ge", 0.8778, 0.625, 0.2205], ["Si", 0.0027, 0.25, 0.1764], ["Ge", 0.2472, 0.0, 0.1764], ["Si", 0.0027, 0.75, 0.1764], ["Ge", 0.2472, 0.5, 0.1764], ["Si", 0.5027, 0.25, 0.1764], ["Ge", 0.7472, 0.0, 0.1764], ["Si", 0.5027, 0.75, 0.1764], ["Ge", 0.7472, 0.5, 0.1764], ["Si", 0.1223, 0.125, 0.1323], ["Ge", 0.3778, 0.375, 0.1323], ["Si", 0.1223, 0.625, 0.1323], ["Ge", 0.3778, 0.875, 0.1323], ["Si", 0.6223, 0.125, 0.1323], ["Ge", 0.8778, 0.375, 0.1323], ["Si", 0.6223, 0.625, 0.1323], ["Ge", 0.8778, 0.875, 0.1323], ["Si", 0.9993, 0.9964, 0.0881], ["Ge", 0.2503, 0.2468, 0.0877], ["Si", 0.0005, 0.502, 0.0891], ["Ge", 0.2392, 0.7521, 0.0861], ["Si", 0.4995, 0.0073, 0.0875], ["Ge", 0.741, 0.2535, 0.088], ["Si", 0.506, 0.4975, 0.0891], ["Ge", 0.7533, 0.7461, 0.0895], ["Si", 0.1164, 0.3701, 0.0464], ["Ge", 0.3841, 0.1334, 0.0386], ["Si", 0.0957, 0.8622, 0.0397], ["Ge", 0.3828, 0.6297, 0.0468], ["Si", 0.6045, 0.3615, 0.0425], ["Ge", 0.8679, 0.1178, 0.0461], ["Si", 0.6236, 0.8769, 0.049], ["Ge", 0.8934, 0.6372, 0.0433], ["Si", 0.0101, 0.2219, 0.0059], ["Ge", 0.2268, 0.0038, 0.0054], ["Si", 0.9753, 0.8265, 0.9755], ["Ge", 0.2642, 0.4865, 0.0072], ["Si", 0.4256, 0.2655, 0.9758], ["Ge", 0.7524, 0.9787, 0.9986], ["Si", 0.5321, 0.7355, 0.0057], ["Ge", 0.7345, 0.5108, 0.0117], ["O", 0.2102, 0.5462, 0.9587], ["La", 0.4766, 0.0077, 0.9401], ["O", 0.2171, 0.1996, 0.8429], ["O", 0.1647, 0.5166, 0.5901], ["O", 0.3896, 0.3847, 0.4611], ["O", 0.1236, 0.8852, 0.7016], ["O", 0.8861, 0.8987, 0.7492], ["O", 0.9509, 0.2629, 0.9617], ["O", 0.033, 0.9959, 0.8551], ["O", 0.2619, 0.8081, 0.5639], ["O", 0.0276, 0.0501, 0.4813], ["O", 0.3061, 0.7469, 0.8812], ["La", 0.9214, 0.8215, 0.6785], ["La", 0.1248, 0.1193, 0.9142], ["La", 0.7534, 0.6606, 0.9188], ["O", 0.2622, 0.9677, 0.9513], ["O", 0.7101, 0.717, 0.6992], ["O", 0.3845, 0.4731, 0.8701], ["Hf", 0.3017, 0.4586, 0.63], ["La", 0.1451, 0.1123, 0.6824], ["O", 0.4699, 0.0499, 0.872], ["La", 0.8466, 0.8267, 0.5414], ["O", 0.3853, 0.3487, 0.5793], ["La", 0.7569, 0.5132, 0.7146], ["O", 0.5446, 0.242, 0.9465], ["O", 0.8973, 0.3648, 0.5659], ["La", 0.5825, 0.5176, 0.8257], ["La", 0.6193, 0.122, 0.8163], ["Hf", 0.4545, 0.4798, 0.5396], ["O", 0.6255, 0.0491, 0.746], ["La", 0.4431, 0.8026, 0.5329], ["O", 0.5615, 0.5246, 0.4818], ["La", 0.7029, 0.8198, 0.7665], ["O", 0.6911, 0.1698, 0.6231], ["O", 0.3355, 0.1293, 0.7246], ["O", 0.9124, 0.6301, 0.549], ["O", 0.8284, 0.8389, 0.9828], ["O", 0.802, 0.4937, 0.8755], ["O", 0.0824, 0.5704, 0.8764], ["La", 0.5987, 0.7042, 0.635], ["O", 0.5546, 0.4915, 0.7513], ["O", 0.4216, 0.7756, 0.668], ["O", 0.7911, 0.4751, 0.9594], ["O", 0.7033, 0.0213, 0.9467], ["Hf", 0.6446, 0.0064, 0.5962], ["O", 0.0061, 0.4606, 0.4851], ["O", 0.6374, 0.9497, 0.6567], ["O", 0.8095, 0.1609, 0.8523], ["O", 0.3204, 0.21, 0.9436], ["O", 0.8836, 0.8758, 0.4584], ["La", 0.7858, 0.4891, 0.5127], ["La", 0.2345, 0.5385, 0.8211], ["O", 0.4588, 0.4478, 0.6654], ["La", 0.9501, 0.5263, 0.6162], ["O", 0.2911, 0.9564, 0.7983], ["O", 0.3455, 0.6059, 0.5152], ["La", 0.7547, 0.1222, 0.6956], ["La", 0.8337, 0.9638, 0.8806], ["O", 0.4832, 0.0225, 0.5709], ["O", 0.0122, 0.7569, 0.6175], ["O", 0.2838, 0.4563, 0.7528], ["La", 0.9253, 0.5882, 0.8217], ["La", 0.0227, 0.249, 0.5092], ["O", 0.1287, 0.6348, 0.4534], ["La", 0.0973, 0.4463, 0.712], ["La", 0.404, 0.2699, 0.8748], ["O", 0.5746, 0.664, 0.8817], ["La", 0.023, 0.4696, 0.9341], ["La", 0.0031, 0.2355, 0.8208], ["O", 0.0323, 0.3025, 0.887], ["La", 0.4506, 0.3213, 0.7258], ["La", 0.149, 0.6448, 0.535], ["O", 0.733, 0.5311, 0.6383], ["O", 0.2305, 0.3238, 0.6622], ["La", 0.2205, 0.7971, 0.6373], ["O", 0.9932, 0.7001, 0.9505], ["O", 0.4067, 0.6417, 0.8031], ["O", 0.9368, 0.0477, 0.6656], ["O", 0.954, 0.3323, 0.6656], ["O", 0.2343, 0.2282, 0.4959], ["O", 0.6292, 0.1144, 0.4577], ["La", 0.1014, 0.7838, 0.8869], ["O", 0.6065, 0.318, 0.8576], ["O", 0.1102, 0.1308, 0.7632], ["La", 0.4064, 0.6284, 0.7273], ["O", 0.8802, 0.761, 0.8694], ["O", 0.393, 0.4077, 0.982], ["O", 0.1187, 0.1281, 0.9932], ["O", 0.4338, 0.2266, 0.7978], ["O", 0.7284, 0.7181, 0.4901], ["O", 0.7472, 0.6154, 0.7862], ["La", 0.3998, 0.6153, 0.9239], ["La", 0.3019, 0.1366, 0.5726], ["O", 0.9522, 0.5946, 0.6955], ["O", 0.4902, 0.8241, 0.7553], ["O", 0.4567, 0.5868, 0.5905], ["O", 0.0051, 0.9334, 0.9409], ["O", 0.6666, 0.9232, 0.8333], ["O", 0.2383, 0.5842, 0.6719], ["O", 0.6245, 0.4321, 0.5535], ["O", 0.2748, 0.0207, 0.6378], ["O", 0.6503, 0.8229, 0.5757], ["O", 0.098, 0.1693, 0.573], ["Hf", 0.2807, 0.1268, 0.7874], ["O", 0.6253, 0.6289, 0.9888], ["La", 0.458, 0.9602, 0.7017], ["La", 0.44, 0.8335, 0.8313], ["La", 0.7502, 0.3042, 0.9096], ["O", 0.8097, 0.0143, 0.5695], ["O", 0.6606, 0.306, 0.7004], ["O", 0.8108, 0.2885, 0.481], ["La", 0.914, 0.1891, 0.6073], ["La", 0.0799, 0.9007, 0.776], ["O", 0.4691, 0.9391, 0.479], ["La", 0.6135, 0.3659, 0.6222], ["O", 0.1052, 0.7156, 0.8073], ["O", 0.0165, 0.422, 0.7851], ["O", 0.4851, 0.798, 0.9622]]}, "definitions": "The barrier for holes is the channel's valence edge less the insulator's, and that for electrons is the insulator's conduction edge less the channel's. By our own rule, the glass's valence edge passes over one filled level for every 20 anions, which in oxides usually puts it 0.2 to 0.7 eV under the highest, and with nitrogen can put it further. Its conduction edge passes over up to as many empty levels that are spread over fewer than ten atoms.", "run_times": ["r²SCAN and HSE06 on the channel's crystal in our DFT code (8 atoms): 40 s on 16 vCPUs (AMD EPYC).", "melt, quench and vibrations of the glass with PET-MAD, 6 runs (92 atoms): 702 to 2,034 s each on 4 vCPUs (AMD EPYC, Intel Xeon).", "r²SCAN relaxation of the glass in our DFT code, 6 runs (92 atoms): 170 to 773 s each on 16 vCPUs (AMD EPYC, Intel Xeon).", "levels of the glass in our DFT code, once with HSE06 and twice with dielectric-dependent PBE0, 6 runs (92 atoms): 469 to 843 s each on 16 vCPUs (AMD EPYC, Intel Xeon).", "melt and quench of the insulator on the channel with PET-MAD, 10 runs (206 atoms): 368 to 1,151 s each on 16 vCPUs (AMD EPYC, Intel Xeon).", "r²SCAN relaxation of the stack in our DFT code, 10 runs (206 atoms): 172 to 682 s each on 16 vCPUs (AMD EPYC, Intel Xeon)."]}